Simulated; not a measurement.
{"formula": "La2Hf2O7", "space_group": "Fd-3m", "property": "quasiparticle band gap", "method": {"name": "G₀W₀ from r²SCAN, without phonons or spin–orbit coupling, but for the values that name the coupling", "program": "dft", "known_error": "In our tests on 47 oxides of early transition metals, G₀W₀ from r²SCAN was nearly always too wide: by 0.3 eV on average against ten band gaps, and by 1.2 against 37 edges of absorption. With Ti, V or Cr that is probably partly because our basis is incomplete."}, "notes": ["r²SCAN puts the empty f levels of La among the d levels and mixes the two, which GW on fixed orbitals can't undo. Where those states form the conduction bottom, the gap can come out too wide. In our tests on eleven such crystals, a start from HSE06 gave from 0.7 eV less to 0.5 more than one from r²SCAN, and 0.2 less in the median, where in other wide gaps it gives 0.2 to 0.5 more.", "For the gap with spin–orbit coupling, each band edge is moved as the coupling moves it in r²SCAN.", "Excitons absorb light below this gap: by some tens of meV in a covalent semiconductor, by up to several tenths of an eV in an oxide, and by 1 to 4 eV where molecular ions or separate groups, such as NO₂⁻ or VO₄³⁻, hold them.", "The DFT code gives the quasiparticle levels, and our own scripts extrapolate them in plane waves and k-points and interpolate them onto a denser mesh of k-points.", "Coordinates of k are in the reciprocal axes of the conventional cell."], "caution": "Some of these results are doubtful; see the notes after them.", "structure": {"origin_choice": 2, "cell": {"a": 10.773}, "sites": [["La", "16c", 0, 0, 0], ["Hf", "16d", 0.5, 0.5, 0.5], ["O", "8a", 0.125, 0.125, 0.125], ["O", "48f", 0.42, 0.125, 0.125]], "relaxed_in": "r²SCAN", "starting_structure": "a calculated one from the Materials Project"}, "values": {"band_gap_eV": 6.47, "gap_type": "direct, or nearly so", "valence_top_at": "Γ", "conduction_bottom_at": "Γ", "least_direct_gap_eV": 6.47, "numerical_error_eV": 0.09, "quasiparticle_weight_at_valence_top": 0.78, "quasiparticle_weight_at_conduction_bottom": 0.83, "gap_between_the_same_states_in_r²SCAN_eV": 4.96, "gap_between_the_same_states_with_bare_exchange_eV": 14.6, "band_gap_with_spin_orbit_eV": 6.4, "least_direct_gap_with_spin_orbit_eV": 6.4}, "measured": ["Measured on La2Hf2O7 (Fd-3m): band gap 5.6 eV (film, photoconductivity).", "Measured on La2Hf2O7 (pyrochlore, Fd-3m): optical gap 5.55 eV (film, indirect, annealed at 950 C, transmittance Tauc plot)."], "ground_state": {"method": "r²SCAN", "program": "dft", "energy_above_hull_meV_per_atom": 0, "band_gap_eV": 4.76, "band_gap_with_spin_orbit_eV": 4.7, "magnetic_order": "none"}, "notes_on_the_results": {"notes": ["Other k-points, in another valley or along a flat band, lie so near an edge in energy that whether the gap is direct is too close to tell. Taken at face value, the valence band is about as high at X as at Γ.", "In r²SCAN the conduction-band bottom lies elsewhere, at a point near k = (0.89, 0, 0). G₀W₀ puts the band there 0.89 eV above its own bottom.", "On 16 k-points, with the screening and the empty bands cut off at 100 eV, G₀W₀'s gap is an unconverged 6.05 eV. Extrapolating the mesh, from 8 and 16 points, changes that by −0.01 eV. Extrapolating the basis, by runs with harder PAW files and cutoffs of up to 260 eV on a coarser mesh, and by a remainder that is fitted to higher cutoffs in small cells, changes it by +0.44 eV. The numerical error is about ±0.09 eV, mostly from the basis.", "The remaining notes are on the crystal's structure and ground state.", "Learned potentials relaxed some other structures of this formula and put them higher, and DFT didn't calculate them, so one may still be lower."]}, "run_times": {"this_property": ["G₀W₀@r²SCAN quasiparticle energies with their ground state, 5 runs (22 atoms): from 7 s (1 k-point, 826 bands, 100 eV screening cutoff) to 40 s (16 k-points, 826 bands, 100 eV screening cutoff) on 4 vCPUs (AMD EPYC), summing to 1.9 min.", "G₀W₀@r²SCAN quasiparticle energies with their ground state (22 atoms, 1 k-point, 3,092 bands, 260 eV screening cutoff): 42 s on 16 vCPUs (AMD EPYC).", "r²SCAN single point with band energies, 2 runs (22 atoms, 3×3×3 k-mesh, bands at 1 k-point): 7 to 8 s each on 4 vCPUs.", "r²SCAN+SOC single point with band energies (22 atoms, 3×3×3 k-mesh, with a search for the band edges over many further k-points): 16 s on 16 vCPUs (AMD EPYC).", "Together these used 24 vCPU-minutes."]}}